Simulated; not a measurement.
{"formula": "Ce2CdN2Se2", "space_group": "P4_2/nmc", "property": "relaxed structure and formation energy", "method": {"name": "r²SCAN", "program": "dft", "known_error": "On compounds other than oxides and halides in our tests, it missed measured formation enthalpies by 0.06 eV per atom and volumes by 1.6% on average. Its competing phases and elements may have used any of our builds. Put on one zero, their energies agreed within 0.13 meV per atom in nine of ten, but about one magnetic run in fifty ended in another state."}, "notes": ["A learned potential took the relaxation's first steps, and DFT finished it. No distortion of lower symmetry was looked for, except any that an order of spins or orbitals brings, so the crystal may be unstable against one.", "The hull is built from a list of measured and predicted phases of these elements, in the same method. Most of those were relaxed by a learned potential and then loosely by DFT, which in a few left the potential's cell as it was.", "Our list of phases has no other structure of this formula, so none was compared."], "structure": {"origin_choice": 2, "cell": {"a": 3.954, "c": 18.704}, "sites": [["Ce", "4d", 0.25, 0.25, 0.0606], ["Cd", "2a", 0.75, 0.25, 0.75], ["N", "4c", 0.75, 0.25, 0.5009], ["Se", "4d", 0.25, 0.25, 0.3453]], "relaxed_in": "r²SCAN", "before_relaxation": {"source": "a calculated one, made by putting other elements into a structure from the Materials Project or the Crystallography Open Database and relaxing it with the learned potential PET-OMat", "space_group": "P4_2/nmc", "origin_choice": 2, "cell": {"a": 3.97, "c": 18.901}, "sites": [["Ce", "4d", 0.25, 0.25, 0.0602], ["Cd", "2a", 0.75, 0.25, 0.75], ["N", "4c", 0.75, 0.25, 0.5009], ["Se", "4d", 0.25, 0.25, 0.3464]]}}, "values": {"formation_energy_eV_per_atom": -1.558, "energy_above_hull_meV_per_atom": 18, "cohesive_energy_eV_per_atom": 4.94, "band_gap_eV": 1.1, "gap_is_direct": false, "least_direct_gap_eV": 1.14, "density_g_per_cm3": 6.57, "volume_Å3_per_atom": 20.88, "magnetic_order": "none", "dimensions_of_bonding": 3, "is_polar": false, "nearest_neighbours_Å": {"Ce–N": 2.27, "Cd–Se": 2.66}, "neighbours": {"Ce": "4 N (2 at 2.27 and 2 at 2.29 Å) and 4 Se at 3.30 Å [1 more Se at 4.03 Å]", "Cd": "4 Se at 2.66 Å [CdSe₄ tetrahedron, angles 96 to 117°]", "N": "4 Ce (2 at 2.27 and 2 at 2.29 Å)", "Se": "2 Cd at 2.66 Å (96° apart) and 4 Ce at 3.30 Å"}, "shortest_distances_of_other_pairs_Å": {"Ce–Ce": 3.6, "Cd–Cd": 3.95}, "lowest_mixture_of_other_formulas": [{"formula": "Ce2N2Se", "space_group": "P-3m1", "share_of_atoms": 0.714, "formation_energy_eV_per_atom": -1.901, "structure_is_from": "the Materials Project"}, {"formula": "CdSe", "space_group": "P6_3mc", "share_of_atoms": 0.286, "formation_energy_eV_per_atom": -0.765, "structure_is_from": "the Materials Project"}], "energy_above_that_mixture_meV_per_atom": 18}, "notes_on_the_results": {"notes": ["Through its 4 N and 4 Se, Ce shares faces with 4 Ce, edges with 4 Ce and 2 Cd, and corners with 4 Ce and 4 Cd. Through its 4 Se, Cd shares edges with 4 Ce, and corners with 8 Ce and 4 Cd (Cd–Se–Cd 96°).", "The formation energy is relative to fcc Ce, hcp Cd, N₂ molecules and trigonal Se.", "No moments survive from a start with parallel spins.", "The band gap is indirect, from Γ to X. The least direct gap lies at Γ.", "At its size, the gap in r²SCAN is typically 20 to 40% too narrow, by our tests, and can be under half the real one."]}, "run_times": {"relaxation_and_ground_state": ["r²SCAN single point, 2 runs (14 atoms): 14 s (128 k-points) and 15 s (32 k-points, spin-polarised) on 4 vCPUs (Intel Xeon 6975P-C).", "r²SCAN relaxation (14 atoms, 32 k-points, 5 steps): 10 s on 16 vCPUs (AMD EPYC).", "r²SCAN single point with band energies, 2 runs (14 atoms, 32 k-points): 14 s (bands at 7 k-points) and 23 s (bands at 40 k-points) on 4 vCPUs (Intel Xeon 6975P-C).", "Together these used 7.1 vCPU-minutes."]}}